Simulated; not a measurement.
{"formula": "RbGdP2S6", "space_group": "P-1", "property": "Mössbauer parameters", "of": {"nucleus": "155Gd"}, "method": {"name": "r²SCAN+rVV10", "program": "dft", "known_error": "In our tests its isomer shifts missed 17 measured ones by 0.02 mm/s on average, of a range of 0.7."}, "notes": ["The parameters are for atoms at rest. Velocities are for the γ ray of 86.5 keV. The coupling is eQVzz, for the ground level's tabulated quadrupole moment Q of +1270 mb (Stone, IAEA, INDC(NDS)-0833, 2021).", "The isomer shift is against a source in SmPd₃, from the density at the nucleus by a straight line that is fitted to the measured shifts of 17 sites. Thirteen of those sites are in closely related silicides, and none is in an oxide. In our tests on three metals, Vzz was 0.4 to 1.6 times the measured one.", "Spin–orbit coupling is left out, which can move the gradients at and beside Gd. In our tests it moved some heavy elements' by next to nothing, and Bi's in Bi₂Se₃ by over half.", "The gradients are those of the magnetic state, whose order, uneven filling of the orbitals or slight distortion can give a site a gradient or an asymmetry that the structure's symmetry forbids.", "The remaining notes are on the crystal's structure and ground state.", "The gap in r²SCAN+rVV10 is typically 20 to 30% too narrow, by our tests.", "r²SCAN+rVV10 can choose the wrong magnetic order, or give one to a crystal that really has none."], "caution": "The crystal's structure or ground state is in some doubt; see the notes after the results.", "values": {"sites": {"Gd": {"isomer_shift_mm_per_s": 0.6, "quadrupole_coupling_mm_per_s": 4.12, "Vzz_1e21_V_per_m2": 9.36, "asymmetry": 0.51, "Vzz_axis": "at 74° to its shortest bond (to S)"}}}, "structure": {"cell": {"a": 7.207, "b": 7.301, "c": 9.216, "alpha": 93.41, "beta": 91.95, "gamma": 90.88}, "sites": [["Rb", "2i", 0.0205, 0.0836, 0.2514], ["Gd", "2i", 0.4763, 0.6161, 0.2539], ["P", "2i", 0.1489, 0.5235, 0.9683], ["P", "2i", 0.448, 0.8867, 0.5649], ["S", "2i", 0.1491, 0.4949, 0.7492], ["S", "2i", 0.2232, 0.7725, 0.058], ["S", "2i", 0.2207, 0.7807, 0.4526], ["S", "2i", 0.3188, 0.3326, 0.0525], ["S", "2i", 0.3546, 0.311, 0.4503], ["S", "2i", 0.4203, 0.0048, 0.7654]], "relaxed_in": "r²SCAN+rVV10", "starting_structure": "a guess, made by putting other elements into another crystal's structure, and relaxing or resizing it with learned potentials"}, "ground_state": {"method": "r²SCAN+rVV10", "program": "dft", "energy_above_hull_meV_per_atom": 0, "magnetic_order": "ferromagnetic", "kind_of_order_is_decided_in_this_method": false}, "notes_on_the_results": {"notes": ["No hyperfine field is given, since in our tests at Eu and Gd its contact part was 3 to 8 times the whole measured field.", "The remaining notes are on the crystal's structure and ground state.", "The magnetic order is undecided, since the lowest states are too close to rank with confidence."]}, "run_times": {"this_property": ["r²SCAN+rVV10 single point with electric field gradients (20 atoms, 80 k-points, spin-polarised): 93 s on 16 vCPUs (Intel Xeon)."]}}